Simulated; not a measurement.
{"formula": "CaMg5Bi4", "space_group": "P-3m1", "property": "lattice thermal conductivity", "of": {"temperature_K": 600}, "method": {"name": "the phonons' Boltzmann equation with three-phonon, four-phonon and isotope scattering, and wave-like tunnelling between branches, on forces from r²SCAN+rVV10", "program": "The DFT code, phono3py 4.13 and FourPhonon 1.3, with our own scripts for the force constants", "known_error": "In our tests near 300 K, some in PBEsol, crystals that were too anharmonic for this method or had imaginary modes came out at 0.3 to 4 times the measured value."}, "notes": ["Ca and Mg are ordered here on sites with like surroundings, over which a real sample may mix them at random. The conductivity is the ordered model's. Scattering by disorder is left out, so the disordered alloy's may be several times lower, above all where it mixes unlike masses.", "An element's sites are numbered in the order in which the structure lists them.", "Wavevectors q are in the reciprocal axes of the conventional cell.", "The vibrations are calculated without spin–orbit coupling, which can shift them with such heavy atoms.", "The remaining notes are on the crystal's structure and ground state.", "Without spin–orbit coupling, the gap in r²SCAN+rVV10 of a compound of Pb, Bi or Po can be far wider than the real one, as it is in PbTe and Bi₂Te₃.", "With spin–orbit coupling a gap in r²SCAN+rVV10 is usually too narrow, so it needn't be nearer the real one than the gap without."], "caution": "Some of these results are doubtful; see the notes after them.", "values": {"conductivity_W_per_m_K": null}, "structure": {"cell": {"a": 4.69, "c": 15.036}, "sites": [["Ca", "1a", 0, 0, 0], ["Mg", "1b", 0, 0, 0.5], ["Mg", "2d", "1/3", "2/3", 0.1919], ["Mg", "2d", "1/3", "2/3", 0.6795], ["Bi", "2d", "1/3", "2/3", 0.3911], ["Bi", "2d", "1/3", "2/3", 0.8766]], "relaxed_in": "r²SCAN+rVV10", "starting_structure": "a calculated one, made by putting other elements into a structure from the Materials Project or the Crystallography Open Database and relaxing it with the learned potential PET-OMat"}, "ground_state": {"method": "r²SCAN+rVV10", "program": "dft", "energy_above_hull_meV_per_atom": 1, "magnetic_order": "none"}, "notes_on_the_results": {"notes": ["The conductivity isn't settled, since in displacements as large as thermal motion's at 600 K the cubic forces are 33.8% of the harmonic ones, and we trust force constants of the lattice at rest only up to 30%. The fitted force constants give no imaginary phonon.", "Its phonons' widths are on average 11.2% of their frequencies, where we trust this perturbation theory only up to 8%. Without four-phonon scattering, whose calculated rates are unsure once they are so high, the mean width would be 7.0%. The solution itself came to 0.73 W/(m K), as a mean over directions. That and the figures below may be far off, and count as no values. In our tests, crystals that were too anharmonic mostly came out at 0.4 to 0.9 times their measured conductivities, but CuI at 4 times. The force constants were fitted to the forces in 96 randomly displaced supercells, with Born charges found by perturbation theory with r²SCAN.", "By direction, the solution came to 0.70 W/(m K) in the plane of a and b, and 0.78 along c.", "The heat capacity is 1.43 MJ/(m³ K). In displacements as large as classical thermal motion's, the cubic forces are 34% of the harmonic ones. The strongest bonds set that figure, which says little of a loosely held atom. Over all the modes, most of which carry little heat, the phonons' widths are on average 11.2% of their frequencies, and would be 7.0% without four-phonon scattering. Four-phonon collisions make 24% of the scattering of those that carry the heat.", "Half of the heat is carried by phonons below 37 cm⁻¹, and nine tenths below 80, in a spectrum that reaches 278. Half is carried by free paths of over 5.3 nm, in modes that hold 1.9% of the heat capacity. Half is carried by phonons that are faster than 1.6 km/s, and half by those that live longer than 3.7 ps. These medians follow whichever modes still carry the heat, so more scattering can raise them.", "By frequency, in steps of 25 cm⁻¹ from zero, the shares of the heat are 32, 38, 18, 4, 0, 0, 0, 2 and 2%, with 3% above 225. By branch, counted from the lowest at each wavevector, the first 6 carry 16, 19, 21, 8, 7 and 5%, and the other 24 together 24%.", "These are the 8 modes with the largest shares of the heat on this mesh of 845 wavevectors, each with its number of equivalent wavevectors, its frequency, speed and lifetime, and their joint share: branch 3 at q = (0, 0, 1/5), ×2, 15 cm⁻¹, 3.4 km/s, 110 ps, 10.2%; branch 2 at q = (1/13, 0, 1/5), ×6, 16 cm⁻¹, 1.9 km/s, 67 ps, 6.7%; branch 1 at q = (1/13, 0, 1/5), ×6, 14 cm⁻¹, 1.7 km/s, 62 ps, 5.2%; branch 3 at q = (1/13, 0, 0), ×6, 22 cm⁻¹, 3.4 km/s, 4.9 ps, 2.0%; branch 3 at q = (0, 1/13, 1/5), ×6, 26 cm⁻¹, 3.2 km/s, 6.0 ps, 1.8%; branch 2 at q = (0, 1/13, 2/5), ×6, 22 cm⁻¹, 1.8 km/s, 20 ps, 1.5%; branch 5 at q = (0, 2/13, 1/5), ×6, 44 cm⁻¹, 2.8 km/s, 6.6 ps, 1.1%; branch 2 at q = (2/13, 0, 2/5), ×6, 28 cm⁻¹, 1.3 km/s, 22 ps, 0.8%. The modes nearest Γ also stand for the longer waves that the mesh misses, so their shares, and those of the lowest frequencies, depend on the mesh. The four-phonon rates are sampled at random, so the lifetime and share of a mode that is scattered mostly that way can be far off.", "It would be 28% higher without four-phonon scattering, the same with one isotope of each element, and the same by relaxation times. Tunnelling between modes gives 21% of it, or 0.15 W/(m K), which is left out of the shares of the heat above. Our own correction for the longest sound waves, which phono3py's mesh samples poorly, gives 8% of the conductivity. In grains of 100 nm, whose walls scatter every phonon, it is 0.61 W/(m K), or 84% as much. That includes 0.15 W/(m K) of tunnelling, which was calculated again with the walls' scattering added to the modes' widths. Of the heat in those grains, tunnelling aside, half is carried below 43 cm⁻¹ and nine tenths below 130, and the lowest three branches carry 47%. With tunnelling, the conductivity within such a grain is 0.63 W/(m K) along a, 0.63 along b and 0.56 along c. Tunnelling isn't calculated again for the mean values without four-phonon scattering and with one isotope of each element, but is held at 0.15 W/(m K).", "By the fitted force constants, the lowest optical mode at Γ is 36 cm⁻¹, moving the atoms mostly perpendicular to c, with 91% of its kinetic energy on Bi (63% on Bi1 and 28% on Bi2); and the lowest mode of the waves that double the cell, at A, is 17 cm⁻¹, moving the atoms mostly perpendicular to c, with 85% of its kinetic energy on Bi (60% on Bi2 and 26% on Bi1). Under 40 cm⁻¹ the fit can be off by tens of cm⁻¹, and can hide a weak instability. A mode can be low because its atoms are heavy, so these shares needn't show which atom is held most loosely.", "At 600 K its phonons are strongly damped. Heat then also shifts their frequencies, which is left out, and can change the value by a third or more.", "A separate calculation of its harmonic spectrum, by frozen waves, found no imaginary mode at its own wavevectors."]}, "run_times": {"this_property": ["Drawing of randomly displaced supercells: 1 s on 4 vCPUs (Intel Xeon).", "r²SCAN+rVV10 single point, 98 runs: from 7 s (40 atoms, 4 k-points) to 32 s (50 atoms, 20 k-points) on 16 vCPUs (AMD EPYC), summing to 20 min.", "r²SCAN+rVV10 single point, 2 runs (30 atoms, 4 k-points): 10 to 11 s each on 4 vCPUs (AMD EPYC).", "r²SCAN DFPT permittivity and Born charges with their ground state (10 atoms, 192 k-points, 720-point k-mesh for the density and further k-points of its own for the field's response): 2.1 min on 16 vCPUs (AMD EPYC).", "phono3py and FourPhonon, phonon Boltzmann transport with three-phonon scattering and randomly sampled four-phonon processes, after a fit of force constants to given forces (10 atoms, 845 three-phonon q-points): 3.3 min on 16 vCPUs (Intel Xeon).", "Together these used 6.7 vCPU-hours."]}}